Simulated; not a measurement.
{"formula": "Fe4CoPd15", "space_group": "P4/mmm", "property": "magnetic ground state among collinear orders", "method": {"name": "r²SCAN", "program": "dft", "known_error": "On metals of V to Ni other than oxides and halides in our tests, it told rightly whether a magnet has a net moment or is an antiferromagnet in 82 of 96, made strong magnets' net moments 14% too large on average, and gave moments to 13 of 22 that have no magnetic order. Its competing phases and elements may have used any of our builds. Put on one zero, their energies agreed within 0.13 meV per atom in nine of ten, but about one magnetic run in fifty ended in another state."}, "notes": ["The moments are spins alone, and a site's is that within a sphere whose radius is about 0.4 of its atom's shortest bond.", "A label such as Fe1 counts that element's sites, in the structure's order.", "Moments that are too large can reverse the polarisation's sign, as they do in iron.", "r²SCAN puts the magnetic metals Cr, Fe and Co too low in energy beside many of their compounds, so one that has been made can seem unstable, most of all where that element is among its competing phases.", "In our tests r²SCAN made most magnetic metals' net moments too large, a few by over half. A weak moment can be several times too large, and even a large one may not be real."], "caution": "Some of these results are doubtful; see the notes after them.", "values": {"magnetic_order": "ferromagnetic", "kind_of_order_is_decided_in_this_method": true, "net_moment_μB_per_formula_unit": 20.9, "magnetisation_T": 0.85, "site_moments_μB": {"Fe1": 3.56, "Fe2": 3.56, "Co": 2.37, "Pd1": 0.33, "Pd2": 0.35, "Pd3": 0.35, "Pd4": 0.35, "Pd5": 0.33, "Pd6": 0.35}, "spin_polarisation_at_fermi_level_percent": -47}, "structure": {"cell": {"a": 3.853, "c": 19.349}, "sites": [["Fe", "2g", 0, 0, 0.1993], ["Fe", "2g", 0, 0, 0.3999], ["Co", "1a", 0, 0, 0], ["Pd", "1c", 0.5, 0.5, 0], ["Pd", "2e", 0, 0.5, 0.5], ["Pd", "2h", 0.5, 0.5, 0.2003], ["Pd", "2h", 0.5, 0.5, 0.4], ["Pd", "4i", 0, 0.5, 0.1006], ["Pd", "4i", 0, 0.5, 0.3]], "relaxed_in": "r²SCAN", "starting_structure": "a calculated one from the Alexandria database"}, "ground_state": {"method": "r²SCAN", "program": "dft", "energy_above_hull_meV_per_atom": 23}, "notes_on_the_results": {"notes": ["By their coarse meshes of k-points, the list's energies can be several meV off.", "The polarisation is averaged over about 0.1 eV, and is negative since it favours the minority spin.", "This is the lowest state found from 28 collinear starts. The list's distances and energies, per Fe or Co atom, are from rougher runs with fewer k-points, on the structure relaxed from parallel spins. With the two compared states relaxed and with the full k-points, the best other state lies 27 meV per Fe or Co atom higher. The list leaves out further states, from +28 up."]}}